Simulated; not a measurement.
{"material": "amorphous SiO₂/largely crystalline HfO₂ with an oxide layer of 50% Ge and 50% Pm", "family": "dipole layers between amorphous silica and largely crystalline hafnia", "design": {"dopant": "Pm", "codopant": "Ge", "share": 50}, "added_cations_1e14_per_cm2": {"Ge": 3.63, "Pm": 3.63}, "method": "Learned potentials made this structure. NEP89 quenched the two films, and PET-MAD relaxed them, and then, with every mass set to 25 u, melted the middle of the stack at 5000 K, held it at 3200 K for 4.5 ps, cooled it to 1400 K in 9 ps and then to 100 K, and relaxed it. r²SCAN in our DFT code at 500 eV (PAW, Γ point, dipole correction) then relaxed it for up to 12 steps, towards 0.12 eV/Å. Atoms tagged 0 stayed where the potentials put them, and those tagged 2 moved as one body. The undoped stacks' and crystalline oxides' values were calculated beforehand in our DFT code, with the same PAW files. A threshold shift is the vacuum step of a blank, which is the same stack with a layer of HfO₂, less this stack's. The learned potential is poor for open 4f shells, so it melted La in place of Pm, and only the DFT relaxation tells the two apart. There Pm is trivalent, with its 4f electrons held in the core, so their levels are left out of the gap.", "check_against_measurements": "This method missed its check: for six elements, differences between mean shifts were 0.32 V off, where 0.25 was allowed and predicting no change gives 0.44. That supports a large change's direction, and not its size. The other quantities are unchecked. No measured shift was compared for Ge. No measured shift was compared for Pm.", "limits": "There is no silicon channel, gate metal or fixed charge, and the layer was put at the interface by hand. The potentials have no explicit long-range electrostatics. PET-MAD's energies favour large dipoles more than r²SCAN's do, so it probably exaggerates differences between layers. The slab's free faces can set its gap. The melt's height is fixed by an assumed volume for each oxide, which the added thickness mostly repeats.", "note": "This is one small glass. Its step scatters from glass to glass by 0.6 to 1.2 V, depending on the layer, so only the mean of many is a prediction. A state's shares are as our DFT code divides it among the atoms, and another division would give other shares.", "caution": "Some of these results are doubtful; see the notes after them.", "zero_of_the_shifts": "The blank only adds HfO₂ to HfO₂, which should shift nothing, yet its vacuum step lies 0.26 ± 0.05 V from that of the stack with no layer, for an unknown cause. So the zero of these shifts is unsure by about that much, and those from the blank were mostly more negative than the measured ones. This layer's mean shift is negative from the blank and positive from the stack with no layer, so the calculation doesn't show which way it moves a threshold.", "threshold_shift_of_all_cells_V": {"mean": -0.233, "standard_error": 0.072, "cells": 126, "mean_from_the_stack_with_no_layer": 0.036}, "r2SCAN": {"vacuum_step_hafnia_less_silica_eV": 0.624, "slab_gap_eV": 2.505, "highest_filled_state_shares": {"Si": 0.0, "O": 0.96, "Hf": 0.04, "Pm": 0.0, "Ge": 0.0}, "lowest_empty_state_shares": {"Si": 0.45, "O": 0.54, "Hf": 0.0, "Pm": 0.0, "Ge": 0.0}, "threshold_shift_V": -2.556, "largest_force_left_eV_per_angstrom": 0.322, "dopants": {"Ge": {"effective_coordination_number": 4.19, "oxygen_bond_angstrom": 1.782, "share_of_its_oxygens_on_Si": 0.19, "share_of_its_oxygens_on_Hf": 0.69}, "Pm": {"effective_coordination_number": 4.77, "oxygen_bond_angstrom": 2.347, "share_of_its_oxygens_on_Si": 0.37, "share_of_its_oxygens_on_Hf": 0.53}}, "Si_O_Si_bridges": 42, "oxygens_on_one_Si": 11, "O_O_bonds": 0}, "structure_from_the_learned_potentials": {"cell_angstrom": [10.5, 10.5, 29.0], "elements": "Si O O O O Si Si O O O Si O Si O O Si Si O Si Si O O O O O O O Si O O Si O O O O O O O Si O Si Si O O Si O Si O O O O Si O O O O Si O O O Si O O Si O O Si O O Si Si Si O Hf Hf O O O O O O O O Hf O Hf O O O O O Hf O Hf O Hf O O O O O Hf Hf O O Hf Hf O O O O O Hf Hf O O O O Hf Hf O O O O Hf Hf O O O O Hf Hf O O Hf Hf O Hf Hf O O O Hf O Pm Pm O O O O Ge O O O Ge O Pm O O Pm O O Ge Ge O O", "tags": "0000010110110111001010101011001011000011011001010110110111100001101001002212221211111122212121211221211122121112221111221221121112222221122122111111111111111111111111", "positions_angstrom": [[2.89, 8.423, 5.682], [7.888, 6.806, 6.031], [8.286, 2.009, 7.009], [9.665, 8.575, 5.534], [4.387, 8.602, 5.107], [7.445, 1.391, 14.589], [6.776, 9.222, 8.564], [4.184, 3.293, 9.795], [0.188, 4.518, 12.905], [8.072, 8.752, 7.7], [9.305, 9.385, 9.817], [10.228, 5.262, 10.436], [1.938, 3.24, 6.75], [7.891, 10.095, 9.564], [0.127, 8.137, 14.686], [9.064, 6.172, 9.789], [1.843, 8.073, 8.224], [3.144, 2.26, 6.27], [7.009, 6.376, 12.255], [1.388, 6.0, 6.224], [6.303, 1.916, 10.418], [4.971, 0.527, 5.517], [1.445, 8.678, 12.241], [1.742, 9.541, 5.325], [7.777, 6.183, 10.748], [8.966, 5.626, 8.219], [9.519, 7.822, 9.826], [0.009, 4.213, 14.533], [0.643, 9.047, 7.682], [0.4, 2.81, 6.445], [0.352, 1.369, 10.039], [2.182, 4.626, 5.987], [3.841, 9.032, 11.253], [9.264, 4.984, 15.264], [7.006, 9.18, 5.272], [5.868, 2.868, 5.962], [1.496, 6.551, 7.756], [10.315, 5.756, 5.927], [2.582, 7.98, 11.302], [5.966, 8.491, 9.718], [8.16, 8.385, 6.106], [6.055, 1.344, 11.972], [7.334, 1.636, 12.961], [10.125, 0.452, 6.055], [8.85, 5.644, 6.595], [1.976, 1.536, 10.016], [0.329, 9.528, 6.145], [1.957, 8.165, 9.785], [4.987, 1.571, 8.021], [10.259, 2.61, 10.907], [2.972, 6.51, 11.705], [9.874, 1.693, 7.026], [10.343, 10.362, 10.523], [6.082, 10.192, 11.82], [2.157, 7.042, 5.247], [5.837, 7.543, 12.079], [5.426, 8.834, 11.241], [1.964, 3.94, 10.986], [7.894, 7.01, 13.43], [5.635, 9.435, 7.437], [4.702, 1.822, 6.428], [6.578, 3.609, 8.323], [3.113, 8.473, 7.3], [0.356, 4.099, 11.369], [1.214, 4.913, 15.404], [1.97, 3.516, 8.334], [2.58, 3.052, 9.757], [10.328, 1.296, 8.511], [8.047, 4.34, 6.131], [5.557, 2.612, 9.176], [7.188, 3.207, 6.853], [5.518, 9.542, 5.824], [3.522, 2.083, 22.065], [0.021, 0.613, 23.458], [3.466, 4.591, 16.146], [7.017, 2.083, 22.07], [5.266, 4.57, 23.835], [5.272, 7.012, 23.886], [5.339, 8.575, 20.235], [5.273, 9.82, 23.831], [8.81, 0.402, 14.867], [3.994, 5.881, 17.772], [10.187, 1.186, 19.349], [3.536, 9.702, 19.715], [10.292, 3.384, 18.22], [0.119, 4.898, 19.716], [0.018, 4.611, 21.878], [0.016, 7.334, 22.073], [0.026, 9.862, 21.874], [0.54, 1.138, 16.774], [1.774, 9.817, 23.829], [5.297, 7.365, 18.327], [3.519, 4.612, 21.88], [1.545, 2.112, 18.288], [0.019, 2.086, 22.072], [6.985, 4.86, 19.756], [1.812, 8.673, 20.304], [3.52, 7.332, 22.075], [8.767, 4.57, 23.834], [8.766, 8.901, 20.195], [7.024, 7.33, 22.067], [0.224, 6.661, 16.156], [8.762, 7.462, 18.476], [1.811, 5.889, 19.845], [1.774, 1.759, 23.882], [3.522, 0.613, 23.456], [3.462, 4.883, 19.618], [8.765, 7.015, 23.893], [7.642, 2.731, 15.441], [5.136, 0.513, 19.566], [2.058, 0.486, 19.278], [3.526, 9.857, 21.875], [7.02, 5.864, 23.462], [8.768, 3.2, 22.36], [3.355, 3.337, 14.594], [3.808, 6.053, 14.737], [10.278, 8.739, 18.118], [7.626, 1.081, 18.757], [7.018, 0.615, 23.461], [8.769, 8.45, 22.358], [2.927, 3.656, 17.959], [1.767, 4.567, 23.834], [8.773, 9.823, 23.826], [8.685, 3.404, 20.285], [7.431, 4.524, 16.351], [1.769, 8.448, 22.358], [5.478, 4.141, 16.272], [5.318, 3.473, 19.999], [3.438, 1.417, 16.912], [5.267, 1.764, 23.888], [5.268, 3.203, 22.36], [5.272, 8.448, 22.359], [1.763, 7.009, 23.888], [7.02, 9.86, 21.877], [0.015, 5.863, 23.463], [6.896, 9.956, 19.769], [1.697, 3.328, 20.151], [1.77, 3.201, 22.358], [3.516, 5.862, 23.465], [10.436, 2.62, 14.485], [8.767, 1.763, 23.887], [7.021, 4.608, 21.879], [0.236, 9.781, 19.693], [8.733, 6.005, 19.978], [4.027, 4.663, 12.717], [7.434, 8.546, 15.067], [7.591, 3.534, 18.075], [2.101, 7.278, 16.415], [5.302, 7.838, 16.091], [3.843, 8.696, 18.097], [8.914, 2.331, 18.882], [1.176, 0.243, 14.173], [7.031, 5.994, 17.908], [3.125, 8.94, 14.519], [10.448, 1.042, 15.191], [6.204, 0.473, 15.091], [3.75, 1.048, 14.74], [10.289, 6.049, 18.0], [6.24, 5.012, 12.565], [5.379, 2.118, 17.985], [7.017, 8.665, 18.213], [8.732, 7.369, 16.387], [3.623, 7.591, 15.624], [1.411, 8.987, 13.954], [5.292, 6.008, 19.92], [4.712, 1.936, 12.59]]}, "structure_after_r2SCAN": {"cell_angstrom": [10.5, 10.5, 29.0], "elements": "Si O O O O Si Si O O O Si O Si O O Si Si O Si Si O O O O O O O Si O O Si O O O O O O O Si O Si Si O O Si O Si O O O O Si O O O O Si O O O Si O O Si O O Si O O Si Si Si O Hf Hf O O O O O O O O Hf O Hf O O O O O Hf O Hf O Hf O O O O O Hf Hf O O Hf Hf O O O O O Hf Hf O O O O Hf Hf O O O O Hf Hf O O O O Hf Hf O O Hf Hf O Hf Hf O O O Hf O Pm Pm O O O O Ge O O O Ge O Pm O O Pm O O Ge Ge O O", "tags": "0000010110110111001010101011001011000011011001010110110111100001101001002212221211111122212121211221211122121112221111221221121112222221122122111111111111111111111111", "positions_angstrom": [[2.89, 8.423, 5.682], [7.888, 6.806, 6.031], [8.286, 2.009, 7.009], [9.665, 8.575, 5.534], [4.387, 8.602, 5.107], [7.519, 1.007, 14.324], [6.776, 9.222, 8.564], [4.208, 3.262, 9.794], [0.141, 4.493, 12.769], [8.072, 8.752, 7.7], [9.291, 9.358, 9.899], [10.342, 5.257, 10.318], [1.938, 3.24, 6.75], [7.894, 10.068, 9.574], [0.283, 8.151, 14.684], [9.119, 6.148, 9.773], [1.843, 8.073, 8.224], [3.144, 2.26, 6.27], [7.129, 6.298, 12.191], [1.388, 6.0, 6.224], [6.392, 1.877, 10.309], [4.971, 0.527, 5.517], [1.581, 7.975, 12.258], [1.742, 9.541, 5.325], [7.801, 6.067, 10.654], [8.966, 5.626, 8.219], [9.533, 7.803, 9.837], [-0.076, 3.955, 14.314], [0.643, 9.047, 7.682], [0.4, 2.81, 6.445], [0.381, 1.337, 10.023], [2.182, 4.626, 5.987], [3.873, 8.883, 11.326], [9.026, 4.498, 14.864], [7.006, 9.18, 5.272], [5.868, 2.868, 5.962], [1.496, 6.551, 7.756], [10.315, 5.756, 5.927], [2.76, 7.671, 11.178], [5.957, 8.419, 9.658], [8.16, 8.385, 6.106], [6.142, 1.266, 11.83], [7.453, 1.494, 12.752], [10.125, 0.452, 6.055], [8.85, 5.644, 6.595], [2.01, 1.492, 9.965], [0.329, 9.528, 6.145], [2.027, 8.136, 9.769], [4.987, 1.571, 8.021], [10.274, 2.596, 10.827], [3.373, 6.221, 11.214], [9.874, 1.693, 7.026], [10.371, 10.339, 10.535], [6.071, 10.146, 11.636], [2.157, 7.042, 5.247], [5.982, 7.493, 12.052], [5.464, 8.726, 11.206], [2.0, 3.874, 10.979], [8.149, 6.989, 13.195], [5.635, 9.435, 7.437], [4.702, 1.822, 6.428], [6.578, 3.609, 8.323], [3.113, 8.473, 7.3], [0.387, 4.072, 11.275], [1.078, 4.683, 15.219], [1.97, 3.516, 8.334], [2.602, 3.018, 9.744], [10.328, 1.296, 8.511], [8.047, 4.34, 6.131], [5.575, 2.606, 9.158], [7.188, 3.207, 6.853], [5.518, 9.542, 5.824], [3.66, 1.483, 21.548], [0.159, 0.013, 22.941], [3.306, 4.411, 15.776], [7.155, 1.483, 21.552], [5.404, 3.97, 23.318], [5.41, 6.412, 23.368], [5.442, 8.062, 19.697], [5.411, 9.22, 23.314], [8.913, 0.053, 14.473], [4.114, 5.458, 17.42], [10.24, 0.577, 18.766], [3.656, 9.194, 19.16], [10.404, 2.836, 17.694], [0.225, 4.317, 19.24], [0.156, 4.011, 21.36], [0.154, 6.734, 21.555], [0.164, 9.262, 21.356], [0.766, 0.656, 16.231], [1.912, 9.217, 23.312], [5.488, 6.841, 17.95], [3.657, 4.012, 21.362], [1.704, 1.615, 17.788], [0.157, 1.486, 21.554], [7.097, 4.316, 19.322], [1.991, 8.124, 19.772], [3.658, 6.732, 21.558], [8.905, 3.97, 23.316], [8.912, 8.379, 19.677], [7.162, 6.73, 21.549], [0.373, 6.566, 16.022], [8.834, 6.913, 18.13], [1.905, 5.325, 19.445], [1.912, 1.159, 23.364], [3.66, 0.013, 22.939], [3.565, 4.36, 19.172], [8.903, 6.415, 23.375], [7.624, 2.217, 15.338], [5.253, 0.004, 19.013], [2.158, -0.065, 18.763], [3.664, 9.257, 21.357], [7.158, 5.264, 22.945], [8.906, 2.6, 21.843], [3.192, 3.12, 14.248], [3.874, 5.86, 14.381], [10.542, 8.042, 17.65], [7.693, 0.602, 18.18], [7.156, 0.015, 22.943], [8.907, 7.85, 21.84], [2.883, 3.303, 17.465], [1.905, 3.967, 23.316], [8.911, 9.223, 23.308], [8.839, 2.815, 19.782], [7.346, 4.125, 15.942], [1.907, 7.848, 21.84], [5.406, 3.724, 15.843], [5.405, 2.919, 19.473], [3.612, 1.033, 16.562], [5.405, 1.164, 23.37], [5.406, 2.603, 21.843], [5.41, 7.848, 21.841], [1.901, 6.409, 23.37], [7.158, 9.26, 21.36], [0.153, 5.263, 22.946], [7.005, 9.51, 19.268], [1.821, 2.737, 19.658], [1.908, 2.601, 21.84], [3.654, 5.262, 22.948], [10.508, 2.353, 14.093], [8.905, 1.163, 23.37], [7.159, 4.008, 21.361], [0.392, 9.228, 19.189], [8.821, 5.445, 19.595], [4.186, 4.497, 12.57], [7.558, 8.289, 14.92], [7.639, 3.11, 17.667], [2.325, 6.785, 16.106], [5.592, 7.32, 15.705], [4.017, 8.229, 17.443], [9.026, 1.808, 18.325], [1.347, 0.019, 13.628], [7.136, 5.562, 17.53], [3.278, 8.797, 14.457], [10.565, 0.733, 14.692], [6.255, 0.061, 14.695], [3.763, 0.913, 14.389], [10.338, 5.507, 17.633], [6.371, 4.948, 12.572], [5.583, 1.689, 17.512], [7.156, 8.222, 17.75], [8.834, 6.963, 16.063], [3.841, 7.388, 15.48], [1.608, 8.75, 13.806], [5.432, 5.479, 19.534], [4.821, 1.906, 12.445]]}, "notes_on_the_results": {"known_limit": "Where our DFT code holds a lanthanide's 4f shell in the core, it uses pslibrary's PAW files with an added f projector. That projector was set by agreement with VASP, so a repeat in VASP isn't wholly independent. "}, "run_times": ["melt and quench of 2 cells with the learned potential PET-MAD, 64 runs (166 atoms): 2,229 to 7,440 s each on 4 vCPUs (AMD EPYC, Intel Xeon).", "r²SCAN relaxation in our DFT code, 127 runs (166 atoms): 146 to 2,264 s each on 16 vCPUs (AMD EPYC, Intel Xeon).", "HSE06 single point in our DFT code, 4 runs (166 atoms): 524 to 1,050 s each on 16 vCPUs (AMD EPYC, Intel Xeon)."]}